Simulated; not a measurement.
{"material": "GaN with Be on 16.7% of the cation sites and Sn on 16.7% of the cation sites, stress-free", "series": ["GaN with 8 Be on cation sites and 8 X on cation sites, in a cell of 48 formula units, stress-free: the element X changes", "GaN with n Be on cation sites and n Sn on cation sites, in a cell of 48 formula units, stress-free: the number n changes", "GaN with 8 X on cation sites and 8 Sn on cation sites, in a cell of 48 formula units, stress-free: the element X changes"], "method": "Plane-wave PAW DFT in our DFT code, with static nuclei, in a neutral periodic cell of 48 formula units, Ga32Be8Sn8N48. Structures were searched with the learned potential PET-MAD, which also proposed the steps, and relaxed on r²SCAN+rVV10's forces at the k-point (¼, ¼, ¼). Values in r²SCAN, PBEsol and LDA are each relaxed again in that functional, on its own lattice, and HSE06's are single points on the r²SCAN+rVV10 structures. Energies, gaps and charges are taken on four k-points that include Γ, after a search for lower electronic states, which also tries spin in the main method, and in the others if the gap is narrow. A gap is between the last filled and the first empty level there, a defect's included. The smooth cutoff is centred at 570 eV, or 510 eV in HSE06. The cell's size and c/a are free, and it keeps its hexagonal or cubic shape. The cations are in one fixed quasi-random arrangement. Coordinations are Hoppe's effective ones, with their weighted bond lengths. The layered structure is the wurtzite's own cell, relaxed with each column's mean buckling held at zero, so it needn't be a minimum. Rock salt and zinc blende have a quasi-random arrangement of their own. Two cells' levels are lined up by the mean electrostatic potential at their N atoms. There is no vibrational, surface or interface energy.", "known_errors": ["The checks against measurements give mean differences, for r²SCAN+rVV10 unless another method is named. Our marks were set beforehand. A value's is in brackets, and changes between compositions or stresses have to be within 50% of their size, with 80% going the right way.", "The lattice constant a, against AlScN and GaScN films: 0.8% off on 13 values (mark 1%); the changes are 31% off; 9 of 9 go the right way. This met our marks.", "The ratio c/a, against AlScN, AlBN, GaScN and ZnMgO films: 0.9% off on 20 values (mark 1.5%); the changes are 33% off; 12 of 12 go the right way. This met our marks.", "The HSE06 gap, against AlScN, AlBN, AlYN and ZnMgO films: 12% off on 13 values (mark 10%); the changes are 39% off; 7 of 8 go the right way. This missed our marks.", "The dopant's share past which rock salt is lower than wurtzite, against where it first appears in films: 33% off on 4 values (mark 25%). This missed our marks. It's 49% against 35 to 40% in AlScN, 37% against 58% in ZnMgO, and 19% against 30% in AlCrN.", "Other dopants weren't checked, nor the effects of vacancies or strain.", "VASP's r²SCAN+rVV10 differs by 1% on 7 energies (of 339 meV per formula unit on average).", "In undoped crystals, on 33 energies (of 350 meV per formula unit on average), the differences from the RPA are 3% for r²SCAN+rVV10, 5% for r²SCAN, 9% for PBEsol, 6% for LDA and 4% for HSE06.", "A doped cell's stress-free phases are searched twice, the second time harder. So a lower form may remain.", "Another quasi-random arrangement of the dopants changed 36 energies between phases by 5% on average, and 27 meV per formula unit at most."], "energy_over_the_wurtzite_phase_meV_per_formula_unit": {"layered hexagonal (held flat)": {"r²SCAN+rVV10": 396.8, "r²SCAN": 396.5, "PBEsol": 381.8, "LDA": 397.5, "HSE06": 395.2, "methods_agree_on_the_sign": "yes"}, "zinc blende": {"r²SCAN+rVV10": -6.2, "r²SCAN": -5.7, "PBEsol": -7.2, "LDA": -8.6, "HSE06": -1.4, "methods_agree_on_the_sign": "too close to tell"}}, "lowest_of_these": {"r²SCAN+rVV10": "zinc blende", "r²SCAN": "zinc blende", "PBEsol": "zinc blende", "LDA": "zinc blende", "HSE06": "zinc blende or wurtzite (within 2 meV)"}, "changes": {"from": "GaN, stress-free", "the layered hexagonal (held flat) phase's energy over the wurtzite phase's, in meV per formula unit": {"r²SCAN+rVV10": -93.4, "r²SCAN": -98.9, "PBEsol": -86.3, "LDA": -89.5, "HSE06": -94.5, "methods_agree_on_the_sign": "yes"}, "the zinc blende phase's energy over the wurtzite phase's, in meV per formula unit": {"r²SCAN+rVV10": -19.9, "r²SCAN": -19.7, "PBEsol": -18.8, "LDA": -19.4, "HSE06": -20.3, "methods_agree_on_the_sign": "yes"}, "the wurtzite phase's gap, in eV": {"r²SCAN+rVV10": -0.88, "r²SCAN": -0.87, "PBEsol": -0.82, "LDA": -0.94, "HSE06": -0.96, "methods_agree_on_the_sign": "yes"}, "the wurtzite phase's last filled and first empty levels, in eV": {"HSE06": [0.37, -0.6]}}, "phases": {"wurtzite": {"search": "PET-MAD relaxed 51 starts, of which 51 kept this phase, and r²SCAN+rVV10 refined 2.", "r²SCAN+rVV10": {"a_A": 3.175, "c_A": 5.156, "c_over_a": 1.624, "mean_u": 0.3774, "least_and_most_buckling_of_a_column_A": [0.5, 0.78], "volume_per_cation_site_A3": 22.51, "by_element": {"Ga": {"coordination": 4.0, "bond_A": 1.947, "bader_charge_e": 1.65}, "Be": {"coordination": 3.9, "bond_A": 1.816, "bader_charge_e": 1.73}, "Sn": {"coordination": 4.0, "bond_A": 2.045, "bader_charge_e": 2.03}, "N": {"coordination": 3.9, "bond_A": 1.934, "bader_charge_e": -1.73}}}, "r²SCAN": {"a_A": 3.182, "c_A": 5.167}, "PBEsol": {"a_A": 3.179, "c_A": 5.165}, "LDA": {"a_A": 3.15, "c_A": 5.121}, "gap_eV": {"r²SCAN+rVV10": 1.49, "r²SCAN": 1.49, "PBEsol": 1.07, "LDA": 1.19, "HSE06": 2.3}}, "layered hexagonal (held flat)": {"r²SCAN+rVV10": {"a_A": 3.27, "c_A": 4.878, "c_over_a": 1.492, "mean_u": 0.5, "least_and_most_buckling_of_a_column_A": [0.0, 0.0], "volume_per_cation_site_A3": 22.59, "by_element": {"Ga": {"coordination": 3.4, "bond_A": 1.926, "bader_charge_e": 1.68}, "Be": {"coordination": 2.9, "bond_A": 1.734, "bader_charge_e": 1.74}, "Sn": {"coordination": 4.1, "bond_A": 2.065, "bader_charge_e": 2.12}, "N": {"coordination": 3.2, "bond_A": 1.895, "bader_charge_e": -1.76}}}, "r²SCAN": {"a_A": 3.27, "c_A": 4.933}, "PBEsol": {"a_A": 3.276, "c_A": 4.887}, "LDA": {"a_A": 3.249, "c_A": 4.833}, "gap_eV": {"r²SCAN+rVV10": 0.77, "r²SCAN": 0.76, "PBEsol": 0.36, "LDA": 0.52, "HSE06": 1.55}, "last_filled_and_first_empty_levels'_shifts_from_the_wurtzite_phase_eV": {"HSE06": [0.74, -0.01]}}, "rock salt": {"search": "PET-MAD relaxed 27 starts, of which 0 kept this phase, and r²SCAN+rVV10 refined 2.", "not_found": "In r²SCAN+rVV10 it distorted past our own limit of 0.40 Å rms. It ended 0.68 Å rms from that lattice's sites. That end lies at +658.0 meV per formula unit from the wurtzite phase."}, "zinc blende": {"search": "PET-MAD relaxed 51 starts, of which 51 kept this phase, and r²SCAN+rVV10 refined 2.", "r²SCAN+rVV10": {"a_A": 4.481, "volume_per_cation_site_A3": 22.49, "by_element": {"Ga": {"coordination": 4.0, "bond_A": 1.947, "bader_charge_e": 1.64}, "Sn": {"coordination": 4.0, "bond_A": 2.048, "bader_charge_e": 2.01}, "Be": {"coordination": 3.9, "bond_A": 1.815, "bader_charge_e": 1.73}, "N": {"coordination": 3.9, "bond_A": 1.935, "bader_charge_e": -1.71}}}, "r²SCAN": {"a_A": 4.491}, "PBEsol": {"a_A": 4.487}, "LDA": {"a_A": 4.447}, "gap_eV": {"r²SCAN+rVV10": 1.71, "r²SCAN": 1.71, "PBEsol": 1.27, "LDA": 1.42, "HSE06": 2.52}, "last_filled_and_first_empty_levels'_shifts_from_the_wurtzite_phase_eV": {"HSE06": [-0.25, -0.02]}}}, "r²SCAN+rVV10_structure_of_the_wurtzite_phase": {"cell_A": [[9.525, 0.0, 0.0], [0.0, 10.999, 0.0], [0.0, 0.0, 10.312]], "fractional_positions": {"Ga": "0.9909 0.9983 0.9964; 0.1709 0.2382 0.0019; 0.0073 0.1666 0.2497; 0.9973 0.0028 0.5009; 0.1716 0.2408 0.5022; 0.0063 0.1666 0.7488; 0.1774 0.4094 0.7496; 0.9988 0.6709 0.2516; 0.1718 0.9308 0.2485; 0.0046 0.4954 0.5054; 0.9962 0.6679 0.7489; 0.1786 0.9346 0.7486; 0.3289 0.1652 0.2527; 0.4938 0.4063 0.2497; 0.4968 0.2390 0.5138; 0.3401 0.4959 0.9914; 0.5078 0.7654 0.9847; 0.4939 0.9303 0.2474; 0.5014 0.7641 0.5142; 0.4903 0.9265 0.7545; 0.8306 0.2375 0.9944; 0.6641 0.1562 0.2499; 0.6614 0.9973 0.4995; 0.8316 0.2432 0.5056; 0.6602 0.1632 0.7469; 0.8268 0.4134 0.7466; 0.6612 0.5053 0.9873; 0.8325 0.9218 0.2419; 0.6637 0.4989 0.5141; 0.8306 0.7546 0.5051; 0.6599 0.6670 0.7547; 0.8282 0.9170 0.7604", "Be": "0.1710 0.4070 0.2512; 0.3379 0.0052 0.9950; 0.3383 0.0099 0.5055; 0.3328 0.1641 0.7446; 0.4998 0.4128 0.7530; 0.3438 0.6635 0.7561; 0.6642 0.9919 0.9975; 0.8267 0.7596 0.9951", "Sn": "0.0019 0.4989 0.9975; 0.1702 0.7609 0.9831; 0.1686 0.7634 0.5134; 0.4967 0.2366 0.9846; 0.3312 0.6603 0.2432; 0.3355 0.4909 0.5135; 0.8361 0.4107 0.2535; 0.6699 0.6743 0.2462", "N": "0.0010 0.0023 0.1867; 0.1668 0.2594 0.1913; 0.9984 0.1681 0.4378; 0.1630 0.4110 0.4280; 0.9977 0.9979 0.6891; 0.1765 0.2450 0.6892; 0.0000 0.1663 0.9374; 0.1748 0.4088 0.9370; 0.0167 0.4999 0.1983; 0.1605 0.7578 0.1893; 0.9970 0.6649 0.4407; 0.1750 0.9331 0.4384; 0.0025 0.4975 0.6941; 0.1766 0.7482 0.7103; 0.9836 0.6756 0.9381; 0.1746 0.9368 0.9375; 0.3317 0.0056 0.1729; 0.5010 0.2448 0.1884; 0.3357 0.1585 0.4393; 0.5092 0.4093 0.4365; 0.3362 0.0139 0.6754; 0.4919 0.2555 0.7006; 0.3227 0.1514 0.9245; 0.5028 0.4169 0.9267; 0.3246 0.4840 0.1865; 0.4962 0.7601 0.1800; 0.3406 0.6686 0.4422; 0.4887 0.9227 0.4382; 0.3442 0.5048 0.7081; 0.4889 0.7490 0.6985; 0.3441 0.6631 0.9332; 0.4970 0.9316 0.9429; 0.6651 0.9968 0.1773; 0.8326 0.2394 0.1852; 0.6661 0.1652 0.4386; 0.8320 0.4166 0.4508; 0.6657 0.9969 0.6856; 0.8335 0.2470 0.6910; 0.6749 0.1464 0.9361; 0.8251 0.4095 0.9395; 0.6584 0.4963 0.1827; 0.8436 0.7538 0.1749; 0.6632 0.6670 0.4466; 0.8325 0.9159 0.4335; 0.6561 0.4960 0.6981; 0.8302 0.7494 0.6892; 0.6768 0.6739 0.9449; 0.8235 0.9101 0.9469"}}, "run_times": ["one phase's search with PET-MAD, and its r²SCAN+rVV10 relaxations in our DFT code, 6 runs (96 atoms): 119 to 1,012 s each on 8 vCPUs (AMD EPYC, Intel Xeon).", "one route's r²SCAN+rVV10 relaxations and elastic bands in our DFT code, with starts and steps from PET-MAD (96 atoms): 616 s on 8 vCPUs (AMD EPYC).", "r²SCAN+rVV10 single points in our DFT code, with a search for lower electronic states and Bader charges (96 atoms): 625 s on 8 vCPUs (AMD EPYC 9755).", "the phases, bands and saddle relaxed again in r²SCAN, in our DFT code, with steps from PET-MAD (96 atoms): 696 s on 8 vCPUs (AMD EPYC).", "r²SCAN single points in our DFT code, with a search for lower electronic states (96 atoms): 196 s on 8 vCPUs (Intel Xeon).", "the phases, bands and saddle relaxed again in PBEsol, in our DFT code, with steps from PET-MAD (96 atoms): 1,130 s on 8 vCPUs (Intel Xeon).", "PBEsol single points in our DFT code, with a search for lower electronic states (96 atoms): 256 s on 8 vCPUs (AMD EPYC 9755).", "the phases, bands and saddle relaxed again in LDA, in our DFT code, with steps from PET-MAD (96 atoms): 372 s on 8 vCPUs (AMD EPYC).", "LDA single points in our DFT code, with a search for lower electronic states (96 atoms): 252 s on 8 vCPUs (AMD EPYC 9755).", "HSE06 single points in our DFT code, with a search for lower electronic states (96 atoms): 82 s on one H100."]}